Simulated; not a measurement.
{"formula": "AcFePH", "space_group": "P4/nmm", "property": "relaxed structure and formation energy", "method": {"name": "r²SCAN", "program": "dft", "known_error": "On magnetic metals in our tests, it missed measured formation enthalpies by 0.08 eV per atom and volumes by 2% on average."}, "notes": ["A learned potential took the relaxation's first steps, and DFT finished it. No distortion of lower symmetry was looked for, except any that an order of spins or orbitals brings, so the crystal may be unstable against one.", "The values with spin–orbit coupling rest on a further run, with no atom moved and the spins started along c. All the others leave it out.", "The hull is built from a list of measured and predicted phases of these elements, in the same method. Most of those were relaxed by a learned potential and then loosely by DFT, which in a few left the potential's cell as it was.", "In our tests the cohesive energies of 22 transition metals missed by 0.4 eV per atom on average, and a compound carries its elements' errors in proportion.", "The states at the Fermi level are averaged over about 0.1 eV.", "The formation energy leaves out zero-point energy, which matters with so much hydrogen.", "Our list of phases has no other structure of this formula, so none was compared.", "Actinium has no stable isotope, so this crystal is radioactive.", "In square sheets of Fe in tetrahedra, r²SCAN gives moments that are too large, and often a gap. Real crystals with such sheets are mostly metals, with smaller moments or, as in FeSe and LiFeAs, no magnetic order.", "r²SCAN can give a metal moments that are too large, or that the real one lacks, and can choose the wrong order.", "r²SCAN puts the magnetic metals Cr, Fe and Co too low in energy beside many of their compounds, so this crystal's energy above the hull may be too high."], "caution": "Some of these results are doubtful; see the notes after them.", "structure": {"origin_choice": 2, "cell": {"a": 3.936, "c": 8.998}, "sites": [["Ac", "2c", 0.25, 0.25, 0.3166], ["Fe", "2a", 0.75, 0.25, 0], ["P", "2c", 0.25, 0.25, 0.8415], ["H", "2b", 0.75, 0.25, 0.5]], "relaxed_in": "r²SCAN", "before_relaxation": {"source": "a calculated one from the Alexandria database", "space_group": "P4/nmm", "origin_choice": 2, "cell": {"a": 3.909, "c": 8.62}, "sites": [["Ac", "2c", 0.25, 0.25, 0.3121], ["Fe", "2a", 0.75, 0.25, 0], ["P", "2c", 0.25, 0.25, 0.8724], ["H", "2b", 0.75, 0.25, 0.5]]}}, "values": {"formation_energy_eV_per_atom": -0.857, "energy_above_hull_meV_per_atom": 43, "cohesive_energy_eV_per_atom": 4.33, "band_gap_eV": 0.0, "states_at_fermi_level_per_eV_per_atom": 0.1, "unenhanced_sommerfeld_coefficient_mJ_per_K2_per_mol_of_atoms": 0.24, "density_g_per_cm3": 7.5, "volume_Å3_per_atom": 17.43, "magnetic_order": "ferromagnetic", "kind_of_order_is_decided_in_this_method": false, "net_moment_μB_per_formula_unit": 2.96, "formation_energy_with_spin_orbit_eV_per_atom": -0.856, "band_gap_with_spin_orbit_eV": 0.0, "states_at_fermi_level_with_spin_orbit_per_eV_per_atom": 0.1, "dimensions_of_bonding": 3, "is_polar": false, "nearest_neighbours_Å": {"Fe–P": 2.43, "Ac–H": 2.57}, "neighbours": {"Ac": "4 H at 2.57 Å, 4 P at 3.13 Å, 4 Fe at 3.46 Å and 4 Ac at 3.94 Å [AcH₄P₄ square antiprism]", "Fe": "4 P at 2.43 Å, 4 Fe at 2.78 Å and 4 Ac at 3.46 Å [FeP₄ tetrahedron]", "P": "4 Fe at 2.43 Å and 4 Ac at 3.13 Å", "H": "4 Ac at 2.57 Å"}, "lowest_mixture_of_other_formulas": [{"formula": "AcP", "space_group": "Fm-3m", "share_of_atoms": 0.417, "formation_energy_eV_per_atom": -1.75, "structure_is_by_analogy": true}, {"formula": "AcFe2H6", "space_group": "P6/mmm", "share_of_atoms": 0.375, "formation_energy_eV_per_atom": -0.339, "structure_is_from": "Alexandria"}, {"formula": "Fe3P", "space_group": "I-4", "share_of_atoms": 0.167, "formation_energy_eV_per_atom": -0.264, "structure_is_from": "the Materials Project"}, {"formula": "Fe", "share_of_atoms": 0.042}], "energy_above_that_mixture_meV_per_atom": 43}, "notes_on_the_results": {"notes": ["Through its 4 P and 4 H, Ac shares faces with 4 Ac, edges with 4 Ac and 4 Fe, and corners with 4 Ac and 8 Fe. Through its 4 P, Fe shares edges with 4 Ac and 4 Fe, and corners with 8 Ac and 4 Fe (Fe–P–Fe 108°).", "The formation energy is relative to fcc Ac, ferromagnetic bcc Fe, black P (measured enthalpies usually start from red P or else from white P, which lies higher) and H₂ molecules.", "The magnetic order is undecided, since the lowest states are too close to rank with confidence.", "It has no gap, as the valence and conduction bands overlap, by at least 0.53 eV.", "With spin–orbit coupling it has no gap, as the valence and conduction bands, of both spins together, overlap by at least 0.25 eV. Without it there is none, as they overlap by at least 0.28 eV. The two overlaps come from different k-points, so a change in them needn't all be the coupling's."]}, "run_times": {"relaxation_and_ground_state": ["The learned potential PET-OMat, first guess at the structure, which DFT may not use (8 atoms): 7 s on 4 vCPUs (Intel Xeon).", "r²SCAN single point, 16 runs: from 10 s (8 atoms, 324 k-points, light settings) to 3.2 min (8 atoms, 72 k-points, spin-polarised) on 4 vCPUs (Intel Xeon), summing to 16 min.", "r²SCAN single point, 13 runs (spin-polarised): from 16 s (16 atoms, 128 k-points, light settings) to 2.9 min (32 atoms, 64 k-points, light settings) on 16 vCPUs, summing to 11 min.", "r²SCAN relaxation (8 atoms, 294 k-points, 7 steps): 1.9 min on 4 vCPUs (Intel Xeon).", "r²SCAN relaxation, 5 runs (spin-polarised): from 30 s (8 atoms, 256 k-points, 9 steps) to 6.2 min (16 atoms, 147 k-points, 11 steps) on 16 vCPUs, summing to 15 min.", "r²SCAN single point with band energies, 2 runs (8 atoms, 648 k-points, spin-polarised): 16 s (bands at 160 k-points) and 57 s (bands at 455 k-points) on 16 vCPUs.", "r²SCAN single point with band energies (8 atoms, 648 k-points, bands at 3 k-points, spin-polarised): 92 s on 4 vCPUs (Intel Xeon).", "r²SCAN single point with density of states (8 atoms, 128 k-points, 1,024-point k-mesh for the density of states, spin-polarised): 20 s on 16 vCPUs (Intel Xeon).", "r²SCAN+SOC single point with density of states (8 atoms, 128 k-points, 1,024-point k-mesh for the density of states): 98 s on 16 vCPUs (Intel Xeon).", "r²SCAN+SOC single point with band energies (8 atoms, 128 k-points, bands at 18 k-points): 54 s on 16 vCPUs (Intel Xeon).", "Together these used 9.5 vCPU-hours."]}}